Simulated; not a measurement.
{"formula": "Ba2CaIn2O6", "space_group": "I4/mmm", "property": "electronic permittivity and Born charges", "method": {"name": "HSE06 perturbation theory, with the ions held, on the structure from r²SCAN", "program": "dft", "known_error": "In our tests of HSE06 on 19 crystals without moments, the electronic permittivity was typically 2% from the measured one, and at worst 35% too low."}, "notes": ["The indices and the reflectance, at normal incidence, hold well below the gap and above the vibrations, and the polarisability is by Clausius and Mossotti's relation. A single permittivity is a mean over directions, and the single index and the reflectance follow from the mean electronic permittivity. The principal indices are listed lowest first, and the birefringence is their spread.", "Tensors have x along a and y in the plane of a and b, and a Born tensor is that of the atom at its site's listed position, with a row for each direction of the field. An element's sites are numbered in the structure's order.", "The structure's stability wasn't tested in HSE06.", "The remaining notes are on the crystal's structure and ground state.", "The gap of an oxide of Zn, Cd, In or tetravalent Sn in r²SCAN is often half the real one."], "caution": "Some of these results are doubtful; see the notes after them.", "values": {"electronic_permittivity": 3.88, "refractive_index": 1.97, "principal_refractive_indices": [1.931, 1.987, 1.987], "birefringence": 0.056, "reflectance_below_the_gap": 0.106, "electronic_polarisability_Å3_per_formula_unit": 20.5, "electronic_permittivity_tensor": [[3.95, 0, 0], [0, 3.95, 0], [0, 0, 3.73]], "born_charges_e": [{"site": "Ba", "mean": 2.6, "tensor": [[2.52, 0, 0], [0, 2.52, 0], [0, 0, 2.76]]}, {"site": "Ca", "mean": 2.49, "tensor": [[2.27, 0, 0], [0, 2.27, 0], [0, 0, 2.95]]}, {"site": "In", "mean": 3.12, "tensor": [[3.51, 0, 0], [0, 3.51, 0], [0, 0, 2.34]]}, {"site": "O1", "mean": -2.36, "tensor": [[-2.16, 0, 0], [0, -2.16, 0], [0, 0, -2.76]]}, {"site": "O2", "mean": -2.3, "tensor": [[-2.95, 0, 0], [0, -2.05, 0], [0, 0, -1.91]]}]}, "structure": {"cell": {"a": 4.124, "c": 20.668}, "sites": [["Ba", "4e", 0, 0, 0.1803], ["Ca", "2a", 0, 0, 0], ["In", "4e", 0, 0, 0.4074], ["O", "4e", 0, 0, 0.3054], ["O", "8g", 0, 0.5, 0.0725]], "relaxed_in": "r²SCAN", "starting_structure": "a calculated one from the Open Quantum Materials Database"}, "ground_state": {"method": "r²SCAN", "program": "dft", "energy_above_hull_meV_per_atom": 35, "magnetic_order": "none"}, "notes_on_the_results": {"notes": ["Those differ slightly, which adds to the error of any difference between the runs, and can by itself fail a check.", "The field's k-mesh was a little too coarse. So HSE06's response is corrected by two thirds of the change that r²SCAN shows from that mesh to a converged one, since HSE06's electronic permittivity changed by about that share in our tests. Uncorrected, the mean electronic permittivity is 3.83."]}, "run_times": {"this_property": ["HSE06 single point (11 atoms, 25 k-points): 11 s on 16 vCPUs (Intel Xeon).", "HSE06 DFPT permittivity and Born charges with their ground state (11 atoms, 25 k-points): 4.5 min on 16 vCPUs (Intel Xeon).", "r²SCAN DFPT permittivity and Born charges with their ground state (11 atoms, 25 k-points): 69 s on 4 vCPUs (Intel Xeon).", "r²SCAN DFPT permittivity and Born charges with their ground state (11 atoms, 100 k-points, further k-points of its own for the field's response): 13 s on 16 vCPUs (AMD EPYC).", "Together these used 84 vCPU-minutes."]}}